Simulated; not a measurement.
{"formula": "LiEu4B3N6", "space_group": "Im-3m", "property": "magnetic ground state among collinear orders", "method": {"name": "r²SCAN", "program": "dft", "known_error": "On compounds whose moments are Eu's in our tests, it told rightly whether a magnet has a net moment or is an antiferromagnet in 40 of 65, gave a net moment to 25 of the 51 antiferromagnets, and gave moments to all 6 that have no magnetic order. Its competing phases and elements may have used one too. Put on one zero, their energies agreed within 0.13 meV per atom in nine of ten, but about one magnetic run in fifty ended in another state."}, "notes": ["The moments are spins alone, and a site's is that within a sphere whose radius is about 0.4 of its atom's shortest bond.", "The polarisation is averaged over about 0.1 eV.", "r²SCAN can make the volume of a compound of divalent Eu 5% too small.", "r²SCAN can choose the wrong magnetic order in a metal."], "caution": "Some of these results are doubtful; see the notes after them.", "structure": {"cell": {"a": 7.323}, "sites": [["Li", "2a", 0, 0, 0], ["Eu", "8c", 0.25, 0.25, 0.25], ["B", "6b", 0, 0.5, 0.5], ["N", "12e", 0.3163, 0, 0]], "relaxed_in": "r²SCAN", "starting_structure": "a measured one from the Crystallography Open Database"}, "values": {"magnetic_order": "ferromagnetic", "kind_of_order_is_decided_in_this_method": true, "net_moment_μB_per_formula_unit": 28.0, "magnetisation_T": 1.66, "site_moments_μB": {"Eu": 6.72}, "spin_polarisation_at_fermi_level_percent": 100, "whole_band_gap_of_the_insulating_spin_eV": 2.94, "list_of_orders": [{"order": "parallel spins", "energy_meV_per_magnetic_atom": 0}, {"order": "spins opposed in 1/6 of the Eu–Eu pairs at 3.66 Å and 1/3 of the bridged Eu–Eu pairs at 5.18 Å", "energy_meV_per_magnetic_atom": 12.6}, {"order": "spins opposed in 1/3 of the Eu–Eu pairs at 3.66 Å and half of the bridged Eu–Eu pairs at 5.18 Å", "energy_meV_per_magnetic_atom": 21}]}, "measured": ["The measured magnetic order is ferromagnetic, by magnetic susceptibility (Somer et al., Zeitschrift für Anorganische und Allgemeine Chemie, 2004).", "A real order can be non-collinear, or repeat over a longer distance than any of the few arrangements that are calculated."], "ground_state": {"method": "r²SCAN", "program": "dft", "energy_above_hull_meV_per_atom": 0}, "notes_on_the_results": {"notes": ["By their coarse meshes of k-points, the list's energies can be several meV off.", "The pairs that N bridges at over 140° are Eu–N–Eu at 5.18 Å (159°).", "This is the lowest state found from six collinear starts. The list's distances and energies, per Eu, are from rougher runs with fewer k-points, on the structure relaxed from parallel spins. With the two compared states relaxed and with the full k-points, the best other state of short period (spins opposed in 1/3 of the Eu–Eu pairs at 3.66 Å and 2/3 of bridged Eu–Eu at 5.18 Å) lies 22 meV per Eu higher. An order that turns over less often, as with two layers up and two down, lies closer to parallel spins, at +12.8 meV per Eu with the full k-points, but isn't counted as the best other state. The list leaves out further states, from +22 up.", "It is a half-metal, with its gap in the minority spin. r²SCAN puts europium's filled 4f states too high, which often closes a gap, and then makes its magnetic order and spin polarisation unreliable. In that functional the crystal's electrons nearly fill whole bands, so the real one may well be a semiconductor."]}}